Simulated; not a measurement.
{"material": "amorphous Hf₀.₇Al₀.₃O₁.₃₅N₀.₃₄ on GaN", "family": "amorphous insulators on GaN and silicon carbide", "design": {"channel": "GaN", "host": "Hf", "guest": "Al", "share": 0.3, "nitrogen": 0.2}, "what": "one cell of amorphous Hf₀.₇Al₀.₃O₁.₃₅N₀.₃₄", "formula": "Al12Hf28N14O53", "method": "Quenched from the melt with the learned potential PET-MAD, which also gave the vibrations, and relaxed with its cell in r²SCAN (our DFT code). The gap with vibrations is from one snapshot, so its difference from the gap at rest is noisy. A gap is at Γ. It passes over one filled level for every 20 anions, and up to as many empty ones that are spread over fewer than ten atoms. The optical permittivity is from r²SCAN in VASP.", "check_against_measurements": {"summary": "Barriers for holes were compared with 18 photoemission values from three groups, mostly of simple oxides on GaN. A change of insulator within one group's values was 0.63 eV off, against 1.03 eV for predicting no change, but among the metal oxides alone it was hardly better than predicting no change. Barriers for electrons failed the same check (1.6 eV off, no better than no change), and oxynitrides, the interface's own dipole and the other properties are unchecked.", "properties": {"barrier for holes": {"bar": "missed, with an error in a change of 0.63 eV, where 0.5 was allowed and predicting no change gives 1.03", "least_change_taken_as_resolved": "0.65 eV"}}, "failed": {"barrier for electrons": "an error in a change of 1.63 eV, against a bar of 0.50 and 1.60 for predicting no change"}}, "known_limit": "Against 12 measured cases on GaN and SiC, ten of this method's conduction edges were within about 0.8 eV, as often high as low. MgO's was about 3 eV too low, and that of an oxide of Al and Ti 1.5 eV too high. So a change in the barrier for electrons between insulators was no better than predicting none.", "caveats": ["By our own rule, a cell is partly crystallised if its cations' strongest Bragg peak is over half a perfect crystal's. Glassy ones have 0.15 to 0.4 of it, and some lie between.", "The hybrid's gaps of these glasses can miss those of real films by about 2 eV either way. Silica's is 9.9 eV against a measured 8.9 (Afanas'ev and Stesmans, 2000), and MgO's barriers on GaN are 2.3 eV for holes and 0.1 for electrons, against a measured 1.2 and 2.8 (Supardan and colleagues, 2019)."], "quench_ps": 13.8, "partly_crystallised": false, "density_g_cm3": 7.418, "optical_permittivity_zz": 4.1, "gap_ev": {"r2scan": 3.547, "hse06": 4.265, "dielectric_dependent_pbe0": 4.969, "dielectric_dependent_pbe0_with_vibrations": 5.054}, "cations": {"Al": {"anions_around": 4.25, "median_bond_angstrom": 1.811}, "Hf": {"anions_around": 6.0, "median_bond_angstrom": 2.117}}, "largest_force_left_ev_angstrom": 0.059, "structure_from_learned_potential": {"lattice_angstrom": [[11.281, 0.0, 0.0], [0.0, 11.281, 0.0], [0.0, 0.0, 11.281]], "sites_fractional": [["O", 0.784, 0.836, 0.3855], ["O", 0.9913, 0.2658, 0.0646], ["O", 0.4519, 0.6624, 0.4751], ["O", 0.5008, 0.937, 0.7519], ["N", 0.2523, 0.6802, 0.2901], ["O", 0.5612, 0.5952, 0.0117], ["Hf", 0.5176, 0.1106, 0.7094], ["Hf", 0.8738, 0.6157, 0.8999], ["Hf", 0.6186, 0.6239, 0.5257], ["O", 0.799, 0.5592, 0.1466], ["Hf", 0.2431, 0.9897, 0.0584], ["O", 0.4896, 0.9241, 0.348], ["N", 0.0461, 0.6472, 0.9826], ["Hf", 0.4688, 0.9844, 0.9258], ["Hf", 0.308, 0.5702, 0.8817], ["O", 0.5857, 0.1239, 0.9496], ["Al", 0.5801, 0.7143, 0.9087], ["Hf", 0.5718, 0.0795, 0.3986], ["O", 0.4153, 0.9728, 0.1035], ["O", 0.8585, 0.9669, 0.678], ["Al", 0.796, 0.0637, 0.1109], ["Al", 0.1114, 0.4186, 0.3157], ["Hf", 0.3211, 0.2824, 0.9395], ["O", 0.9626, 0.6236, 0.7516], ["N", 0.2956, 0.9246, 0.8897], ["N", 0.9802, 0.9464, 0.4483], ["Hf", 0.3538, 0.7967, 0.3871], ["O", 0.196, 0.3453, 0.139], ["O", 0.9864, 0.7626, 0.2518], ["N", 0.6519, 0.0397, 0.1943], ["Al", 0.9382, 0.2978, 0.4119], ["O", 0.0073, 0.4389, 0.4359], ["O", 0.9214, 0.2083, 0.5523], ["O", 0.7417, 0.0585, 0.4609], ["Hf", 0.5777, 0.2108, 0.1297], ["N", 0.4592, 0.6742, 0.8082], ["Al", 0.2325, 0.0736, 0.803], ["N", 0.4102, 0.2597, 0.0995], ["O", 0.5846, 0.2973, 0.7605], ["Al", 0.1033, 0.217, 0.1687], ["N", 0.2007, 0.4189, 0.8964], ["O", 0.8916, 0.2345, 0.8066], ["O", 0.7024, 0.3866, 0.9357], ["Hf", 0.1434, 0.9097, 0.5462], ["Hf", 0.5308, 0.3412, 0.5864], ["Al", 0.808, 0.1004, 0.601], ["Al", 0.8753, 0.942, 0.8351], ["O", 0.4295, 0.4284, 0.8913], ["O", 0.2153, 0.9152, 0.3783], ["O", 0.3714, 0.4182, 0.6143], ["Hf", 0.8714, 0.8183, 0.5547], ["O", 0.8723, 0.7966, 0.8788], ["Hf", 0.1162, 0.6869, 0.1558], ["Hf", 0.5862, 0.4816, 0.8358], ["O", 0.5617, 0.2303, 0.3095], ["O", 0.6978, 0.7533, 0.1885], ["O", 0.1882, 0.5794, 0.5322], ["O", 0.5796, 0.8507, 0.9866], ["N", 0.9072, 0.0235, 0.2172], ["O", 0.1391, 0.863, 0.1174], ["O", 0.1617, 0.0773, 0.203], ["O", 0.4344, 0.4955, 0.2037], ["Hf", 0.6103, 0.583, 0.1765], ["Al", 0.8396, 0.9816, 0.3585], ["O", 0.6992, 0.3122, 0.512], ["O", 0.3023, 0.8109, 0.5602], ["O", 0.0379, 0.7998, 0.6415], ["O", 0.6086, 0.5023, 0.6541], ["Hf", 0.8297, 0.6837, 0.3016], ["O", 0.7022, 0.6301, 0.8502], ["Al", 0.3433, 0.3664, 0.2031], ["Hf", 0.0144, 0.1415, 0.9146], ["O", 0.6437, 0.3903, 0.1681], ["O", 0.0325, 0.9629, 0.8632], ["Hf", 0.5688, 0.8802, 0.1755], ["O", 0.701, 0.118, 0.7154], ["N", 0.6928, 0.5689, 0.3657], ["O", 0.7586, 0.2148, 0.0664], ["O", 0.5087, 0.4337, 0.434], ["Hf", 0.0698, 0.7675, 0.832], ["O", 0.9136, 0.4486, 0.9635], ["N", 0.2195, 0.694, 0.783], ["Hf", 0.3377, 0.5124, 0.4752], ["O", 0.0582, 0.2663, 0.3117], ["Hf", 0.6686, 0.3823, 0.3588], ["O", 0.7105, 0.7511, 0.595], ["O", 0.2225, 0.9983, 0.6671], ["O", 0.9141, 0.6609, 0.4758], ["O", 0.0609, 0.5151, 0.2001], ["O", 0.1006, 0.1747, 0.7585], ["Hf", 0.0831, 0.4537, 0.0185], ["Hf", 0.3522, 0.8069, 0.7396], ["Hf", 0.8206, 0.3819, 0.1059], ["Al", 0.9942, 0.265, 0.6871], ["O", 0.8333, 0.3284, 0.2943], ["Al", 0.359, 0.6286, 0.1835], ["N", 0.4947, 0.1556, 0.5426], ["O", 0.0194, 0.4095, 0.6669], ["O", 0.8333, 0.0488, 0.9471], ["O", 0.2783, 0.6241, 0.0517], ["O", 0.4778, 0.7224, 0.2176], ["Hf", 0.0271, 0.5575, 0.5834], ["Hf", 0.7211, 0.2192, 0.8702], ["O", 0.2676, 0.4041, 0.3449], ["Hf", 0.06, 0.94, 0.2727], ["N", 0.185, 0.1396, 0.9716], ["N", 0.378, 0.1522, 0.8205]]}, "structure_after_r2scan": {"lattice_angstrom": [[11.517, 0.139, -0.298], [0.139, 11.35, 0.012], [-0.298, 0.012, 10.909]], "sites_fractional": [["O", 0.7864, 0.8278, 0.4037], ["O", 0.989, 0.2809, 0.0619], ["O", 0.4582, 0.6678, 0.4847], ["O", 0.4849, 0.9379, 0.7601], ["N", 0.2588, 0.6694, 0.2994], ["O", 0.5664, 0.5897, 0.0165], ["Hf", 0.5097, 0.1098, 0.7111], ["Hf", 0.8812, 0.6277, 0.8649], ["Hf", 0.6248, 0.6185, 0.5362], ["O", 0.7999, 0.5566, 0.1602], ["Hf", 0.2254, 0.9874, 0.0528], ["O", 0.487, 0.9241, 0.3518], ["N", 0.0483, 0.6418, 0.9706], ["Hf", 0.4542, 0.9961, 0.9339], ["Hf", 0.304, 0.5632, 0.882], ["O", 0.5787, 0.1226, 0.942], ["Al", 0.5808, 0.7132, 0.9159], ["Hf", 0.5691, 0.0798, 0.395], ["O", 0.3926, 0.9605, 0.103], ["O", 0.8567, 0.9796, 0.6682], ["Al", 0.7779, 0.0569, 0.1064], ["Al", 0.1292, 0.4062, 0.3037], ["Hf", 0.3166, 0.2832, 0.9394], ["O", 0.9352, 0.6375, 0.6978], ["N", 0.2683, 0.9335, 0.8719], ["N", 0.984, 0.9351, 0.4443], ["Hf", 0.3532, 0.8011, 0.3888], ["O", 0.2009, 0.3505, 0.1462], ["O", 0.9845, 0.7553, 0.2379], ["N", 0.6316, 0.0409, 0.185], ["Al", 0.9617, 0.2878, 0.4007], ["O", 0.0314, 0.4268, 0.43], ["O", 0.928, 0.2069, 0.5392], ["O", 0.7365, 0.0581, 0.4545], ["Hf", 0.5812, 0.2213, 0.131], ["N", 0.4622, 0.6617, 0.809], ["Al", 0.2277, 0.0806, 0.7751], ["N", 0.4117, 0.2575, 0.1046], ["O", 0.5739, 0.2909, 0.7658], ["Al", 0.1176, 0.2139, 0.1529], ["N", 0.1977, 0.4207, 0.8927], ["O", 0.8815, 0.2275, 0.7912], ["O", 0.7002, 0.382, 0.9397], ["Hf", 0.1416, 0.9138, 0.5419], ["Hf", 0.5357, 0.338, 0.586], ["Al", 0.793, 0.1246, 0.5949], ["Al", 0.8776, 0.9545, 0.8286], ["O", 0.4281, 0.4241, 0.8975], ["O", 0.2077, 0.903, 0.3656], ["O", 0.3878, 0.4235, 0.6183], ["Hf", 0.8841, 0.8008, 0.5834], ["O", 0.8978, 0.8054, 0.8577], ["Hf", 0.1182, 0.6797, 0.1565], ["Hf", 0.5781, 0.4839, 0.8443], ["O", 0.5758, 0.2363, 0.3146], ["O", 0.6897, 0.7504, 0.1978], ["O", 0.2011, 0.5734, 0.5478], ["O", 0.5613, 0.8502, 0.9896], ["N", 0.884, 0.0057, 0.2188], ["O", 0.1303, 0.8471, 0.0824], ["O", 0.1322, 0.0619, 0.192], ["O", 0.4387, 0.4931, 0.2072], ["Hf", 0.6113, 0.5809, 0.1909], ["Al", 0.8369, 0.9696, 0.3713], ["O", 0.7093, 0.2863, 0.5301], ["O", 0.3034, 0.8156, 0.5653], ["O", 0.0536, 0.832, 0.6733], ["O", 0.6232, 0.4931, 0.6653], ["Hf", 0.8351, 0.6819, 0.3076], ["O", 0.707, 0.6406, 0.8637], ["Al", 0.3511, 0.3664, 0.209], ["Hf", 0.0145, 0.1565, 0.9169], ["O", 0.6499, 0.3941, 0.177], ["O", 0.0261, 0.9851, 0.8861], ["Hf", 0.5615, 0.8753, 0.1821], ["O", 0.6881, 0.111, 0.713], ["N", 0.7091, 0.5633, 0.3818], ["O", 0.7579, 0.2131, 0.0709], ["O", 0.529, 0.4423, 0.4377], ["Hf", 0.0973, 0.7984, 0.8654], ["O", 0.9042, 0.4634, 0.9511], ["N", 0.2224, 0.7005, 0.7928], ["Hf", 0.345, 0.5224, 0.4764], ["O", 0.0755, 0.2571, 0.3026], ["Hf", 0.6898, 0.3757, 0.372], ["O", 0.7239, 0.7375, 0.6091], ["O", 0.2132, 0.0433, 0.6219], ["O", 0.9403, 0.6645, 0.4665], ["O", 0.0651, 0.5132, 0.1954], ["O", 0.0987, 0.1829, 0.7621], ["Hf", 0.075, 0.4569, 0.0089], ["Hf", 0.3554, 0.7979, 0.7439], ["Hf", 0.8191, 0.3897, 0.0981], ["Al", 0.9875, 0.2655, 0.6802], ["O", 0.8433, 0.3262, 0.2979], ["Al", 0.3613, 0.6248, 0.1888], ["N", 0.4908, 0.1576, 0.538], ["O", 0.0087, 0.4109, 0.6761], ["O", 0.8142, 0.047, 0.9412], ["O", 0.2773, 0.6216, 0.0531], ["O", 0.4742, 0.7204, 0.2219], ["Hf", 0.0386, 0.5447, 0.5736], ["Hf", 0.7171, 0.2116, 0.8695], ["O", 0.2817, 0.401, 0.3527], ["Hf", 0.0401, 0.9291, 0.2646], ["N", 0.1809, 0.1593, 0.9927], ["N", 0.368, 0.1493, 0.8225]]}, "run_times": ["r²SCAN and HSE06 on the channel's crystal in our DFT code (4 atoms): 11 s on 16 vCPUs (Intel Xeon).", "melt, quench and vibrations of the glass with PET-MAD, 6 runs (107 atoms): 1,385 to 3,462 s each on 4 vCPUs (AMD EPYC, Intel Xeon).", "r²SCAN relaxation of the glass in our DFT code, 6 runs (107 atoms): 176 to 462 s each on 16 vCPUs (AMD EPYC, Intel Xeon).", "levels of the glass in our DFT code, once with HSE06 and twice with dielectric-dependent PBE0, 6 runs (107 atoms): 370 to 725 s each on 16 vCPUs (AMD EPYC, Intel Xeon).", "melt and quench of the insulator on the channel with PET-MAD, 10 runs (291 atoms): 1,362 to 1,567 s each on 16 vCPUs (AMD EPYC).", "r²SCAN relaxation of the stack in our DFT code, 10 runs (381 atoms): 504 to 1,273 s each on 16 vCPUs (Intel Xeon)."]}